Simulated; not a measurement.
{"formula": "RbHgGaF6", "space_group": "P312", "property": "relaxed structure and formation energy", "method": {"name": "r²SCAN", "program": "dft", "known_error": "On oxides and halides in our tests, it missed measured formation enthalpies by 0.07 eV per atom and volumes by 1% on average. Its competing phases and elements may have used any of our builds. Put on one zero, their energies agreed within 0.13 meV per atom in nine of ten, but about one magnetic run in fifty ended in another state."}, "notes": ["A learned potential took the relaxation's first steps, and DFT finished it. No distortion of lower symmetry was looked for, except any that an order of spins or orbitals brings, so the crystal may be unstable against one.", "The values with spin–orbit coupling rest on a further run, with no atom moved. All the others leave it out.", "The hull is built from a list of measured and predicted phases of these elements, in the same method. Most of those were relaxed by a learned potential and then loosely by DFT, which in a few left the potential's cell as it was.", "The formation energy is relative to bcc Rb, solid Hg, α-Ga and F₂ molecules.", "Our list of phases has no other structure of this formula, so none was compared.", "The gap of a halide in r²SCAN is typically 25 to 35% too narrow, by our tests.", "With spin–orbit coupling a gap in r²SCAN is usually too narrow, so it needn't be nearer the real one than the gap without."], "structure": {"cell": {"a": 5.711, "c": 5.807}, "sites": [["Rb", "1a", 0, 0, 0], ["Hg", "1d", "1/3", "2/3", 0.5], ["Ga", "1f", "2/3", "1/3", 0.5], ["F", "6l", 0.4016, 0.0524, 0.687]], "relaxed_in": "r²SCAN", "before_relaxation": {"source": "a calculated one from the Alexandria database", "space_group": "P312", "cell": {"a": 5.82, "c": 5.8}, "sites": [["Rb", "1a", 0, 0, 0], ["Hg", "1d", "1/3", "2/3", 0.5], ["Ga", "1f", "2/3", "1/3", 0.5], ["F", "6l", 0.4035, 0.0519, 0.6907]]}}, "values": {"formation_energy_eV_per_atom": -2.525, "energy_above_hull_meV_per_atom": 29, "cohesive_energy_eV_per_atom": 3.56, "band_gap_eV": 3.78, "gap_is_direct": false, "least_direct_gap_eV": 3.79, "density_g_per_cm3": 4.76, "volume_Å3_per_atom": 18.22, "magnetic_order": "none", "formation_energy_with_spin_orbit_eV_per_atom": -2.518, "band_gap_with_spin_orbit_eV": 3.62, "least_direct_gap_with_spin_orbit_eV": 3.63, "dimensions_of_bonding": 3, "is_polar": false, "nearest_neighbours_Å": {"Ga–F": 1.9, "Hg–F": 2.31, "Rb–F": 2.82}, "neighbours": {"Rb": "6 F at 2.82 Å [RbF₆ octahedron, angles 83 to 105°]", "Hg": "6 F at 2.31 Å", "Ga": "6 F at 1.90 Å [GaF₆ octahedron, angles 86 to 93°]", "F": "1 Ga at 1.90 Å, 1 Hg at 2.31 Å (Ga–F–Hg 103°) and 1 Rb at 2.82 Å"}, "shortest_distances_of_other_pairs_Å": {"Hg–Ga": 3.3}, "lowest_mixture_of_other_formulas": [{"formula": "RbGaF4", "space_group": "Pmmn", "share_of_atoms": 0.667, "formation_energy_eV_per_atom": -3.024, "structure_is_by_analogy": true}, {"formula": "HgF2", "space_group": "Fm-3m", "share_of_atoms": 0.333, "formation_energy_eV_per_atom": -1.614, "structure_is_from": "the Materials Project"}], "energy_above_that_mixture_meV_per_atom": 29}, "notes_on_the_results": {"notes": ["Through its 6 F, Hg shares edges with 3 Ga. Through its 6 F, Ga shares edges with 3 Hg. That count leaves out Rb.", "No moments survive from a start with parallel spins.", "The band gap is indirect, from a point near k = (0, 0, 0.27) to Γ. At their nearest, the two edges' k-points lie 0.29 Å⁻¹ apart. The least direct gap lies at Γ. Here k is in the reciprocal axes of the conventional cell."]}, "run_times": {"relaxation_and_ground_state": ["The learned potential PET-MAD, first guess at the structure, which DFT may not use (9 atoms): 16 s on 4 vCPUs (AMD EPYC).", "r²SCAN single point, 3 runs (9 atoms): from 7 s (4×4×4 k-mesh) to 18 s (4×4×4 k-mesh, spin-polarised) on 4 vCPUs (Intel Xeon), summing to 40 s.", "r²SCAN relaxation (9 atoms, 4×4×4 k-mesh, 5 steps): 16 s on 4 vCPUs (Intel Xeon).", "r²SCAN single point with band energies, 2 runs (9 atoms, 4×4×4 k-mesh): 10 s (bands at 9 k-points) and 13 s (bands at 67 k-points) on 4 vCPUs (Intel Xeon).", "r²SCAN+SOC single point with band energies (9 atoms, 4×4×4 k-mesh, bands at 10 k-points): 14 s on 4 vCPUs (Intel Xeon).", "r²SCAN+SOC single point with band energies (9 atoms, 4×4×4 k-mesh, with a search for the band edges over many further k-points): 10 s on 16 vCPUs (Intel Xeon).", "Together these used 9.9 vCPU-minutes."]}}